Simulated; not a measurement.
{"formula": "NbV2Pd9", "space_group": "P4/mmm", "property": "plasma frequency and Fermi velocity", "method": {"name": "r²SCAN", "program": "The DFT code and BoltzTraP2 26.3.1", "known_error": "In our tests on 28 metals, its plasma frequencies missed the measured ones by 13% in the median and were mostly too high, most of all in the magnets Fe and FeSn, at 1.7 and 2.6 times the measured."}, "notes": ["BoltzTraP2 interpolated the bands from 760 irreducible k-points. The sums over the Fermi surface are at 300 K, without spin–orbit coupling. The plasma frequency is Drude's, unscreened. All electrons are taken to have one mean free path λ, which isn't calculated. Correlations that make electrons heavier are left out.", "These are the figures of the magnetic order that is given, and can change much with that order.", "The remaining notes are on the crystal's structure and ground state.", "r²SCAN can give a metal moments that are too large, or that the real one lacks, and can choose the wrong order."], "caution": "The crystal's structure or ground state is in some doubt; see the notes after the results.", "structure": {"cell": {"a": 3.928, "c": 11.598}, "sites": [["Nb", "1a", 0, 0, 0], ["V", "2g", 0, 0, 0.342], ["Pd", "1c", 0.5, 0.5, 0], ["Pd", "2e", 0, 0.5, 0.5], ["Pd", "2h", 0.5, 0.5, 0.3325], ["Pd", "4i", 0, 0.5, 0.1661]], "relaxed_in": "r²SCAN", "starting_structure": "a calculated one from the Alexandria database"}, "values": {"plasma_frequency_eV": 2.69, "rms_fermi_velocity_1e5_m_per_s": 2.92, "resistivity_times_mean_free_path_1e-16_ohm_m2": 26.1, "lowest_plasma_frequency_eV": 2.52, "highest_plasma_frequency_eV": 2.77, "resistivity_times_mean_free_path_along_best_axis_1e-16_ohm_m2": 25.0, "resistivity_times_mean_free_path_along_worst_axis_1e-16_ohm_m2": 28.4, "spin_polarisation_of_current_percent": -13}, "ground_state": {"method": "r²SCAN", "program": "dft", "energy_above_hull_meV_per_atom": 15, "magnetic_order": "ferromagnetic", "kind_of_order_is_decided_in_this_method": false}, "notes_on_the_results": {"notes": ["The plasma frequency is 2.77 eV in the ab plane and 2.52 along c, with a root mean square of 2.69.", "The resistivity times λ is 25.0 × 10⁻¹⁶ Ω m² in the ab plane and 28.4 along c, with a harmonic mean of 26.1.", "The mean plasma frequency is 1.78 eV for the majority spin and 2.02 eV for the minority spin, which add in squares. In these sums the two spins have 0.44 and 0.05 states per eV and atom, with root-mean-square velocities of 2.03 and 7.16 × 10⁵ m/s. With one relaxation time, the current's spin polarisation is 13%, in favour of the minority spin.", "The remaining notes are on the crystal's structure and ground state.", "The magnetic order is undecided, since the lowest states are too close to rank with confidence."]}, "run_times": {"this_property": ["r²SCAN single point with band energies, 9 runs (12 atoms, 486 k-points, spin-polarised): from 22 s (bands at 126 k-points) to 63 s (bands at 320 k-points) on 16 vCPUs, summing to 6.0 min.", "BoltzTraP2, band interpolation and Boltzmann transport, 4 runs (12 atoms): from 8 s (21 bands, 56 irreducible k-points) to 15 s (23 bands, 760 irreducible k-points) on 4 vCPUs (Intel Xeon), summing to 46 s.", "Together these used 98 vCPU-minutes."]}}